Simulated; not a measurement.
{"formula": "RaFeAsO", "space_group": "P4/nmm", "property": "orbital make-up of the electronic states", "method": {"name": "r²SCAN, with Löwdin's projections of the states", "program": "our DFT code", "known_error": "In our tests on 61 crystals, our DFT code and VASP agreed within 0.05 eV on a centre and 1 point on a share nine times in ten, but another choice of orbitals often changes a share by 10 to 60% of itself, and typically moves a centre by 0.1 eV, or by 0.3 for an early metal's d and 0.7 for a metal's p."}, "notes": ["Our DFT code projects the states on free atoms' orbitals, made orthogonal by Löwdin's method, and our own script averages over energy, so counts and shares are approximate.", "A shell's centre is the mean energy of the middle 80% of its filled states, over all its element's atoms, and its marks are the means around their 10% and 90% points. Its count includes its share of the bonds, so a formally empty shell has one too.", "What a shell has below the lowest energy that is counted, as in the 2s bands of N, O and F, is left out, so its count can be short.", "Energies are from the Fermi level, and states are counted down to −12 eV, or −17 for As 4s. A shell may have gaps between its marks, so its centre is a mean and needn't be a level. Weight in a distant band can pull a mark far out, and the centre too.", "Densities of states are of both spins, and are converged to about 5%, except beside narrow peaks and in dips. Those at the Fermi level are averaged over about 0.1 eV, so beside a steep edge they take in its tail.", "The rest of the states lies in shells that aren't named, such as most elements' outer s, or in no orbital, as between the atoms. Most metals' empty p shells aren't projected on, so their neighbours' counts and shares take in part of that weight.", "The empty d shell of Ra is projected on for the shares, and not for the counts.", "The d shell of Ra is wide enough to take in part of the neighbours' states, so its weight at the Fermi level can be too high.", "The values leave out spin–orbit coupling.", "The remaining notes are on the crystal's structure and ground state.", "Nearly all the compounds of Ra from which the hull is built are copies of like elements' compounds, so a missing competing phase is likelier than usual.", "In square sheets of Fe in tetrahedra, r²SCAN gives moments that are too large, and often a gap. Real crystals with such sheets are mostly metals, with smaller moments or, as in FeSe and LiFeAs, no magnetic order.", "r²SCAN can give a metal moments that are too large, or that the real one lacks, and can choose the wrong order."], "values": {"filled_shells": {"Fe 3d": {"electrons_per_atom": 6.6, "centre_eV": -3.28, "lower_mark_eV": -4.6, "upper_mark_eV": -0.9}, "As 4s": {"electrons_per_atom": 1.8, "centre_eV": -11.13, "lower_mark_eV": -11.8, "upper_mark_eV": -7.3}, "As 4p": {"electrons_per_atom": 4.1, "centre_eV": -2.97, "lower_mark_eV": -4.8, "upper_mark_eV": -1.0}, "O 2p": {"electrons_per_atom": 5.3, "centre_eV": -1.09, "lower_mark_eV": -3.5, "upper_mark_eV": -0.4}}, "states_at_the_fermi_level_per_eV_per_atom": 0.68, "mean_states_per_eV_per_atom_in_ranges_from_the_fermi_level": {"−1.5 to 0 eV": 1.07, "−0.3 to 0 eV": 0.58, "0 to 0.3 eV": 0.44, "0 to 1.5 eV": 0.54}, "shares_at_the_fermi_level_percent": {"O 2p": 61, "Fe 3d": 25, "Ra 6d": 4, "As 4p": 3, "As 4s": 1, "the rest": 6}, "states_at_the_fermi_level_per_eV_per_atom_of_its_element": {"Ra 6d": 0.1, "Fe 3d": 0.69, "As 4s": 0.014, "As 4p": 0.084, "O 2p": 1.67}}, "structure": {"origin_choice": 2, "cell": {"a": 4.207, "c": 10.771}, "sites": [["Ra", "2c", 0.25, 0.25, 0.3652], ["Fe", "2a", 0.75, 0.25, 0], ["As", "2c", 0.25, 0.25, 0.8849], ["O", "2b", 0.75, 0.25, 0.5]], "relaxed_in": "r²SCAN", "starting_structure": "a guess, made by putting other elements into another crystal's structure, with its cell estimated from like compounds, by learned potentials and a fit to DFT's volumes"}, "ground_state": {"method": "r²SCAN", "program": "our DFT code", "energy_above_hull_meV_per_atom": 283, "magnetic_order": "ferrimagnetic"}, "notes_on_the_results": {"notes": ["Within 1.5 eV of the Fermi level the density of states, per eV and atom and averaged over about 0.1 eV, is highest (1.60) at −1.10 eV. It stays above half of that from −1.68 to −0.48 eV, which reaches beyond those 1.5 eV. Within 1.5 eV of the Fermi level it is lowest (0.30) at +0.25 eV."]}, "run_times": {"this_property": ["Our DFT code, r²SCAN single point with density of states, 2 runs (8 atoms, 324 k-points, 1,536-point k-mesh for the density of states, spin-polarised): 5.4 to 5.5 min each on 4 vCPUs (Intel Xeon).", "Of these, the runs added for the analysis of the shells (methods run: r²SCAN) used 22 vCPU-minutes.", "Of these, the runs added for the analysis of the Fermi level (methods run: r²SCAN) used 22 vCPU-minutes.", "A calculation may also rest on runs that weren't added for it."]}}